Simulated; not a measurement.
{"formula": "Mn2Ni3P", "space_group": "R-3m", "property": "Bader charges", "method": {"name": "r²SCAN, with Bader's analysis of the density", "program": "our DFT code", "known_error": "In our tests on over 100 crystals, our DFT code's and VASP's mean charges of an element differed by 0.01 e in the median, and by about 0.3 e at most, in perchlorates, where our DFT code's match a calculation with all the electrons."}, "notes": ["A Bader charge is not an oxidation state: in a salt it's usually smaller, and in an alloy it also counts how the atoms share the space.", "Our own script averages the atoms' charges, and gives any maximum of the density on a bond between two like atoms of a non-metal or metalloid to those atoms.", "Electrons between the atoms, as in an electride, count as an atom's unless the density has a maximum there.", "The remaining notes are on the crystal's structure and ground state.", "r²SCAN can give a metal moments that are too large, or that the real one lacks, and can choose the wrong order.", "r²SCAN's large moments on Mn made several metals' volumes over 5% too large in our tests."], "structure": {"cell": {"a": 4.787, "c": 10.656}, "sites": [["Mn", "6c", 0, 0, 0.3759], ["Ni", "9d", 0.5, 0, 0.5], ["P", "3a", 0, 0, 0]], "relaxed_in": "r²SCAN", "starting_structure": "a calculated one from the Alexandria database"}, "values": {"mean_charges_e": {"Mn": 0.78, "Ni": -0.31, "P": -0.64}, "mean_basin_volumes_Å3": {"Mn": 11.1, "Ni": 11.5, "P": 13.9}}, "ground_state": {"method": "r²SCAN", "program": "our DFT code", "energy_above_hull_meV_per_atom": 2, "magnetic_order": "antiferromagnetic"}, "run_times": {"this_property": ["Our DFT code, r²SCAN single point with Bader charges (6 atoms, 11×11×11 k-mesh, spin-polarised): 55 s on 4 vCPUs (AMD EPYC)."]}}